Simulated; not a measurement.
{"formula": "CsK2Cd2Cl7", "space_group": "I4/mmm", "property": "effective masses", "method": {"name": "r²SCAN+rVV10 without spin–orbit coupling or phonons, as the bare bands' conductivity masses, averaged over each edge's carriers at 300 K", "program": "The DFT code and BoltzTraP2 26.3.1", "known_error": "In our tests against HSE06 with spin–orbit coupling, r²SCAN's mean masses were 8% off for the electrons of 12 semiconductors and 13% off for the holes of nine, which were mostly too light."}, "notes": ["A carrier's mass is the harmonic mean over directions.", "The distance to the next band is the least at one k-point, among the states within 0.1 eV of the edge.", "Coordinates of k are in the reciprocal axes of the conventional cell.", "The remaining notes are on the crystal's structure and ground state.", "The gap of a halide in r²SCAN+rVV10 is typically 25 to 35% too narrow, by our tests."], "structure": {"cell": {"a": 5.193, "c": 25.756}, "sites": [["Cs", "2a", 0, 0, 0], ["K", "4e", 0, 0, 0.1804], ["Cd", "4e", 0, 0, 0.3969], ["Cl", "2b", 0, 0, 0.5], ["Cl", "4e", 0, 0, 0.2982], ["Cl", "8g", 0, 0.5, 0.1002]], "relaxed_in": "r²SCAN+rVV10", "starting_structure": "a calculated one from the Alexandria database"}, "values": {"electron_mass_mₑ": 0.5, "electron_masses_by_direction_mₑ": {"in the ab plane": 0.37, "along c": 1.7}, "electron_density_of_states_mass_mₑ": 0.55, "effective_density_of_conduction_states_at_300_K_per_cm3": 1e+19, "conduction_bottom_at": "Γ", "distance_to_the_next_conduction_band_eV": 1.14, "hole_mass_mₑ": 2.2, "hole_masses_by_direction_mₑ": {"in the ab plane": 1.6, "along c": 11}, "hole_density_of_states_mass_mₑ": 11, "effective_density_of_valence_states_at_300_K_per_cm3": 9.7e+20, "valence_top_at": "near k = (0.48, 0, 0.02)", "distance_to_the_next_valence_band_eV": 0.01}, "ground_state": {"method": "r²SCAN+rVV10", "program": "dft", "energy_above_hull_meV_per_atom": 25, "magnetic_order": "none"}, "run_times": {"this_property": ["r²SCAN+rVV10 single point with band energies, 2 runs (12 atoms, 25 k-points): 7 s (bands at 1 k-point) and 15 s (bands at 22 k-points) on 4 vCPUs (Intel Xeon).", "r²SCAN+rVV10 single point with band energies, 5 runs (12 atoms, 25 k-points): from 8 s (bands at 75 k-points) to 21 s (bands at 320 k-points) on 16 vCPUs (Intel Xeon), summing to 77 s.", "BoltzTraP2, band interpolation and Boltzmann transport (12 atoms, 10 bands, 441 irreducible k-points): 14 s on 4 vCPUs (Intel Xeon).", "Together these used 23 vCPU-minutes."]}}